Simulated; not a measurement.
{"formula": "Co3Sn2S2", "space_group": "R-3m", "property": "sound speeds, the Debye temperature, and rough estimates of the thermal conductivity", "method": {"name": "Christoffel's equation for sound, starting from the crystal as relaxed in r²SCAN+D3", "program": "dft", "run_in": "r²SCAN+D3", "by_quantity": ["Debye temperature, longitudinal speed of sound, transverse speed of sound: r²SCAN+D3, from the elastic constants"], "in_general": "The elastic constants, from strained cells in the ground state's own method, give the speeds and the Debye temperature. Cahill's model gives the conductivity of a glass, and Slack's formula a rough one for the crystal, with no scattering calculated and the anharmonicity guessed from Poisson's ratio. In our test on 51 measured crystals, with r²SCAN's elastic constants, Slack's was typically off by a factor of 2.6, either way. The ground state's own program gives the stresses. Our own scripts fit the elastic constants to them, and apply the published formulas.", "caveats": ["The ground state's runs didn't search the filling of the open d or f shell, so a state of lower energy, perhaps with a gap, may have been missed."]}, "values": {"longitudinal_sound_speed_of_a_polycrystal_in_km/s": 5.29, "shear_sound_speed_of_a_polycrystal_in_km/s": 3.0, "Debye_mean_of_the_sound_speeds_in_km/s": 3.33, "highest_sound_speed_in_any_direction_in_km/s": 5.7, "lowest_sound_speed_in_any_direction_in_km/s": 2.66, "acoustic_impedance_of_a_polycrystal_in_MRayl": 39.6, "Debye_temperature_from_the_elastic_constants_in_K": 400, "least_lattice_thermal_conductivity_at_300_K_by_Cahill's_model_in_W/(m_K)": 0.92, "lattice_thermal_conductivity_at_300_K_by_Slack's_formula_in_W/(m_K)": null}, "structure": {"cell": {"a": 5.326, "c": 12.943}, "sites": [["Co", "9d", 0.5, 0, 0.5], ["Sn", "3a", 0, 0, 0], ["Sn", "3b", 0, 0, 0.5], ["S", "6c", 0, 0, 0.2813]], "relaxed_in": "r²SCAN+D3", "starting_structure": "a measured one from the Crystallography Open Database"}, "notes_on_the_results": {"notes": ["Sound, from the elastic constants by the DFT code's r²SCAN+D3: in a polycrystal 5.29 km/s lengthwise and 3.00 in shear, from a bulk modulus of 120 GPa, a shear modulus of 67.6 GPa and a density of 7.49 g/cm³. Its acoustic impedance is 39.6 MRayl.", "The three waves' speeds in km/s are 5.10, 3.25 and 2.66 along a; 5.70, 3.18 and 3.18 along c. Over all directions they range from 2.66 to 5.70.", "Debye temperature: 400 K, from a mean speed of 3.33 km/s, which is over the single crystal's directions and weights the slowest waves most.", "Cahill's model gives 0.92 W/(m K) at 300 K for the conductivity that its lattice would have as a glass, which is roughly the least that it could have.", "In r²SCAN+D3 it is a metal, whose electrons carry and scatter heat, so Slack's estimate is left out."]}, "run_times": {"this_calculation": ["r²SCAN+D3 relaxation in a fixed cell for the elastic constants, 5 runs (7 atoms, 13×13×13 k-mesh, spin-polarised): from 92 s (1 step) to 9.4 min (4 steps) on 16 vCPUs (Intel Xeon), summing to 33 min."]}}